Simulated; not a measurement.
{"formula": "TiTa2Se4S2", "space_group": "P3m1", "property": "magnetic ground state among collinear orders", "method": {"name": "r²SCAN+rVV10", "program": "dft", "known_error": "On metals with no moment on V to Ni or in an f shell in our tests, it told rightly whether a magnet has a net moment or is an antiferromagnet in 4 of 7, gave moments to 7 of 18 that have no magnetic order, and made weak magnets' moments several times too large. Its competing phases and elements may have used any of our builds. Put on one zero, their energies agreed within 0.13 meV per atom in nine of ten, but about one magnetic run in fifty ended in another state."}, "notes": ["The moments are spins alone, and a site's is that within a sphere whose radius is about 0.4 of its atom's shortest bond.", "A label such as Ta1 counts that element's sites, in the structure's order.", "The values with spin–orbit coupling rest on a further run, with no atom moved and the spins started along c. All the others leave it out.", "The magnetic orders were compared without spin–orbit coupling, which is strong on Ta, and can change which is lowest.", "r²SCAN+rVV10 can give a metal moments that are too large, or that the real one lacks, and can choose the wrong order."], "caution": "Some of these results are doubtful; see the notes after them.", "values": {"magnetic_order": "ferromagnetic", "kind_of_order_is_decided_in_this_method": false, "net_moment_μB_per_formula_unit": 1.5, "magnetisation_T": 0.088, "site_moments_μB": {"Ti": -0.04, "Ta1": 0.39, "Ta2": 0.38}, "spin_polarisation_at_fermi_level_percent": -35, "with_spin_orbit": {"sizes_of_spin_moments_μB": {"Ta": 0.32}, "net_spin_moment_μB_per_formula_unit": 1.24}, "without_it_on_the_same_k_points": {"sizes_of_spin_moments_μB": {"Ta": 0.39}, "net_spin_moment_μB_per_formula_unit": 1.51}, "list_of_orders": [{"order": "parallel spins", "energy_meV_per_magnetic_atom": 0}, {"order": "spins opposed in none of the Ta1–Ta2 pairs at 6.85 Å and all at 13.16 Å", "energy_meV_per_magnetic_atom": 0.1}, {"order": "spins opposed in all of the Ta1–Ta2 pairs at 6.85 Å and none at 13.16 Å", "energy_meV_per_magnetic_atom": 1.3}, {"order": "spins opposed in all of the Ta1–Ta2 pairs at 6.85 Å and all at 13.16 Å", "energy_meV_per_magnetic_atom": 1.5}]}, "structure": {"cell": {"a": 3.418, "c": 19.563}, "sites": [["Ti", "1a", 0, 0, 0], ["Ta", "1a", 0, 0, 0.3456], ["Ta", "1b", "1/3", "2/3", 0.6807], ["Se", "1a", 0, 0, 0.5948], ["Se", "1a", 0, 0, 0.7663], ["Se", "1b", "1/3", "2/3", 0.26], ["Se", "1b", "1/3", "2/3", 0.4315], ["S", "1b", "1/3", "2/3", 0.0753], ["S", "1b", "1/3", "2/3", 0.9243]], "relaxed_in": "r²SCAN+rVV10", "starting_structure": "a calculated one from the Alexandria database"}, "ground_state": {"method": "r²SCAN+rVV10", "program": "dft", "energy_above_hull_meV_per_atom": 95}, "notes_on_the_results": {"notes": ["By their coarse meshes of k-points, the list's energies can be several meV off.", "The polarisation is averaged over about 0.1 eV, and is negative since it favours the minority spin.", "The magnetic order is undecided, since the lowest states are too close to rank with confidence. One of them has opposed spins and no net moment, and the values are for another.", "This is the lowest state found from 21 collinear starts. The list's distances and energies, per Ta, are from rougher runs with fewer k-points, on the structure relaxed from parallel spins. With the full k-points, and relaxed only where that promised a gain, the best other state lies 0.5 meV per Ta higher. The list leaves out the state without moments, which lies at +28.", "It isn't a half-metal: the minority spin has a gap of 0.16 eV, but the Fermi level lies 0.22 eV above it."]}}